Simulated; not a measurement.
{"formula": "La4SnSb2", "space_group": "I-42d", "property": "orbital make-up of the electronic states", "method": {"name": "r²SCAN+rVV10, with Löwdin's projections of the states", "program": "our DFT code", "known_error": "In our tests on 61 crystals, our DFT code and VASP agreed within 0.05 eV on a centre and 1 point on a share nine times in ten, but another choice of orbitals often changes a share by 10 to 60% of itself, and typically moves a centre by 0.1 eV, or by 0.3 for an early metal's d and 0.7 for a metal's p."}, "notes": ["Our DFT code projects the states on free atoms' orbitals, made orthogonal by Löwdin's method, and our own script averages over energy, so counts and shares are approximate.", "A shell's centre is the mean energy of the middle 80% of its filled states, over all its element's atoms, and its marks are the means around their 10% and 90% points. Its count includes its share of the bonds, so a formally empty shell has one too.", "Energies are from the Fermi level, and states are counted down to −12 eV, or −17 for La 5d, Sn 5s, Sn 5p, Sb 5s and Sb 5p. A shell may have gaps between its marks, so its centre is a mean and needn't be a level. Weight in a distant band can pull a mark far out, and the centre too.", "Densities of states are of both spins, and are converged to about 5%, except beside narrow peaks and in dips. Those at the Fermi level are averaged over about 0.1 eV, so beside a steep edge they take in its tail.", "The rest of the states lies in shells that aren't named, such as most elements' outer s, or in no orbital, as between the atoms. Most metals' empty p shells aren't projected on, so their neighbours' counts and shares take in part of that weight.", "The d shell of La is wide enough to take in part of the neighbours' states, so its weight in the filled states and at the Fermi level can be too high.", "The f shell of La is empty in the free atom, so its count is mixed in from other states, and its weight in the filled states and at the Fermi level depends much on the projection.", "These states are calculated without spin–orbit coupling, which would split Sb 5p and Sn 5p."], "values": {"filled_shells": {"La 5d": {"electrons_per_atom": 2.1, "centre_eV": -2.01, "lower_mark_eV": null, "upper_mark_eV": -0.1}, "La 4f": {"electrons_per_atom": 0.1, "centre_eV": -1.6, "lower_mark_eV": -4.0, "upper_mark_eV": -0.1}, "Sn 5s": {"electrons_per_atom": 1.3, "centre_eV": -7.03, "lower_mark_eV": -7.1, "upper_mark_eV": -6.4}, "Sn 5p": {"electrons_per_atom": 3.0, "centre_eV": -1.56, "lower_mark_eV": -2.9, "upper_mark_eV": -1.1}, "Sb 5s": {"electrons_per_atom": 1.5, "centre_eV": -9.28, "lower_mark_eV": -9.5, "upper_mark_eV": -8.9}, "Sb 5p": {"electrons_per_atom": 3.6, "centre_eV": -2.58, "lower_mark_eV": -3.5, "upper_mark_eV": -1.6}}, "states_at_the_fermi_level_per_eV_per_atom": 1.09, "mean_states_per_eV_per_atom_in_ranges_from_the_fermi_level": {"−1.5 to 0 eV": 0.59, "−0.3 to 0 eV": 0.92, "0 to 0.3 eV": 1.11, "0 to 1.5 eV": 1.22}, "shares_at_the_fermi_level_percent": {"La 5d": 81, "La 4f": 6, "Sb 5p": 3, "Sn 5p": 3, "the rest": 6}, "states_at_the_fermi_level_per_eV_per_atom_of_its_element": {"La 5d": 1.55, "La 4f": 0.12, "Sn 5s": 0.009, "Sn 5p": 0.21, "Sb 5s": 0.01, "Sb 5p": 0.13}}, "structure": {"cell": {"a": 9.708, "c": 9.724}, "sites": [["La", "16e", 0.0695, 0.1789, 0.3039], ["Sn", "4a", 0, 0, 0], ["Sb", "8d", 0.3751, 0.25, 0.125]], "relaxed_in": "r²SCAN+rVV10", "starting_structure": "a calculated one from the Materials Project"}, "ground_state": {"method": "r²SCAN+rVV10", "program": "our DFT code", "energy_above_hull_meV_per_atom": 1, "magnetic_order": "none"}, "notes_on_the_results": {"notes": ["Part of La 5d lies far down, among the s bands, which pull its lower mark down to −6.1 eV, so that isn't given as a value.", "Within 1.5 eV of the Fermi level the density of states, per eV and atom and averaged over about 0.1 eV, is highest (3.23) at the upper end of that range. Within 1.5 eV of the Fermi level it is lowest (0.004) at −0.55 eV."]}, "run_times": {"this_property": ["Our DFT code, r²SCAN+rVV10 single point with density of states (14 atoms, 5×5×5 k-mesh, 10×10×10 k-mesh for the density of states): 1.7 min on 16 vCPUs (AMD EPYC)."]}}